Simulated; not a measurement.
{"formula": "Cu2HgSnTe3S", "space_group": "Cm", "property": "Seebeck coefficient against doping and temperature", "of": {"carriers": "electrons"}, "method": {"name": "Boltzmann equation at a constant relaxation time, on r²SCAN's bands with spin–orbit coupling and without rVV10", "program": "The DFT code and BoltzTraP2 26.3.1", "known_error": "In our tests on six undoped semimetals at 300 K, it had the wrong sign in four, and missed the measured coefficients by 9 to 177 μV/K. In later tests with the DFT code on ScAs and WSi₂, whose bands overlap by over 1 eV, it had the right signs, and missed their small coefficients by up to 7 μV/K. Our only test on a doped crystal whose bands overlap by over 0.1 eV in r²SCAN was Cu₃SbSe₄, which is really a semiconductor, and there it missed measured coefficients by up to 340 μV/K."}, "notes": ["BoltzTraP2 interpolated the bands from 581 k-points that symmetry leaves distinct, and misses further points near the edges by about 2 meV.", "Each mass is that of one parabolic band with as many electrons and the same conductivity or Seebeck coefficient. Those are of the electrons alone, and count the undoped crystal's own among them.", "The values without an axis are for grains of all orientations side by side. In so low a symmetry the axes are the conductivity's principal ones, which are found anew at each doping and temperature.", "While one sign of carrier conducts, the coefficient depends on how the relaxation time changes with energy, and not on its length. The second set of values has scattering in proportion to the density of states, which in doped crystals missed measurements by more, nearly always falling short, and sometimes had the wrong sign. Among undoped semimetals it had the measured sign in CoSi, NbP, NbAs, TaAs and ScAs, but on r²SCAN's bands not in Fe₂VAl.", "Doping only moves the Fermi level in the static crystal's bands, which is crude at 10²¹ per cm³. Phonon drag and polarons are left out, and whether the crystal can be so doped or so heated isn't calculated.", "The remaining notes are on the crystal's structure and ground state.", "r²SCAN+rVV10 puts Cu's and Ag's filled d levels too high, so such a compound's gap is typically 0.6 to 1.1 eV too narrow, and can close."], "caution": "Some of these results are doubtful; see the notes after them.", "structure": {"cell": {"a": 8.547, "b": 8.579, "c": 7.306, "beta": 125.2}, "sites": [["Cu", "4b", 0, 0.2237, 0], ["Hg", "2a", 0.4779, 0, 0.4662], ["Sn", "2a", 0.0054, 0, 0.4664], ["Te", "2a", 0.6053, 0, 0.1852], ["Te", "4b", 0.1349, 0.2475, 0.765], ["S", "2a", 0.1013, 0, 0.203]], "relaxed_in": "r²SCAN+rVV10", "starting_structure": "a calculated one from the Open Quantum Materials Database"}, "values": {"net_doping_per_cm3": [1e+18, 1e+19, 1e+20, 1e+21], "seebeck_coefficient_microvolt_per_K": {"300 K": [2, -7, -43, null], "600 K": [-12, -23, -76, null], "900 K": [-24, -32, -85, -50]}, "seebeck_coefficient_with_scattering_by_density_of_states_microvolt_per_K": {"300 K": [-75, -71, -2, null], "600 K": [-71, -67, -20, null], "900 K": [-62, -60, -34, 35]}, "seebeck_coefficient_by_axis_microvolt_per_K": {"best conducting": {"300 K": [22, 8, -43, null], "600 K": [7, -8, -78, null], "900 K": [-8, -19, -87, -53]}, "second": {"300 K": [-15, -21, -39, null], "600 K": [-31, -38, -73, null], "900 K": [-39, -46, -88, -56]}, "third": {"300 K": [-2, -9, -46, null], "600 K": [-16, -24, -78, null], "900 K": [-26, -32, -80, -41]}}, "conductivity_over_relaxation_time_1e18_per_ohm_m_s": {"300 K": [4.5, 4.5, 10, null], "600 K": [6.1, 6.2, 11, null], "900 K": [8.9, 9.0, 12, 50]}, "conductivity_over_relaxation_time_by_axis_1e18_per_ohm_m_s": {"best conducting": {"300 K": [5.0, 4.9, 12, null], "600 K": [6.9, 7.0, 12, null], "900 K": [10, 10, 13, 57]}, "second": {"300 K": [4.5, 4.7, 10, null], "600 K": [6.0, 6.2, 11, null], "900 K": [8.5, 8.7, 12, 51]}, "third": {"300 K": [3.8, 3.8, 9.1, null], "600 K": [5.5, 5.5, 9.3, null], "900 K": [8.1, 8.2, 11, 42]}}, "undoped_seebeck_coefficient_microvolt_per_K": {"300 K": 4, "600 K": -11, "900 K": -23}, "undoped_seebeck_coefficient_with_scattering_by_density_of_states_microvolt_per_K": {"300 K": -75, "600 K": -71, "900 K": -63}, "undoped_seebeck_coefficient_by_axis_microvolt_per_K": {"best conducting": {"300 K": 24, "600 K": 9, "900 K": -7}, "second": {"300 K": -15, "600 K": -30, "900 K": -38}, "third": {"300 K": -1, "600 K": -15, "900 K": -25}}, "undoped_conductivity_over_relaxation_time_1e18_per_ohm_m_s": {"300 K": 4.5, "600 K": 6.1, "900 K": 8.9}, "undoped_conductivity_over_relaxation_time_by_axis_1e18_per_ohm_m_s": {"best conducting": {"300 K": 5.1, "600 K": 6.9, "900 K": 10}, "second": {"300 K": 4.5, "600 K": 6.0, "900 K": 8.5}, "third": {"300 K": 3.8, "600 K": 5.4, "900 K": 8.1}}, "undoped_carriers_of_each_sign_per_cm3": {"300 K": 2.4e+19, "600 K": 3.8e+19, "900 K": 6.2e+19}, "fermi_level_above_the_conduction_band_bottom_eV": {"300 K": [0.17, 0.18, 0.34, null], "600 K": [0.19, 0.2, 0.33, null], "900 K": [0.22, 0.23, 0.32, 0.71]}, "conductivity_mass_in_electron_masses": {"300 K": [0.22, 0.22, 0.27, null], "600 K": [0.24, 0.25, 0.28, null], "900 K": [0.28, 0.28, 0.3, 0.56]}, "seebeck_mass_in_electron_masses": {"300 K": [0.18, 0.19, 0.31, null], "600 K": [0.23, 0.24, 0.33, null], "900 K": [0.3, 0.3, 0.36, 0.57]}, "highest_power_factor_over_relaxation_time_1e10_W_per_m_K2_s": {"300 K": 2.5, "600 K": 9.1, "900 K": 17}, "doping_at_that_power_factor_per_cm3": {"300 K": 2e+20, "600 K": 3e+20, "900 K": 4e+20}, "seebeck_coefficient_at_that_power_factor_microvolt_per_K": {"300 K": -34, "600 K": -61, "900 K": -78}, "overlap_of_these_bands_eV": 0.22}, "ground_state": {"method": "r²SCAN+rVV10", "program": "dft", "energy_above_hull_meV_per_atom": 35, "magnetic_order": "none"}, "notes_on_the_results": {"notes": ["The undoped crystal's own electrons and holes change the coefficient by 10 μV/K or more up to 10¹⁹ per cm³ at 300 K, up to 10¹⁹ at 600 K and up to 10²⁰ at 900 K, and the second set's often at heavier doping and lower temperature too. Those values, of which some even have their sign reversed, hang on the overlap, and on giving electrons and holes the same relaxation time. r²SCAN can close a real gap. HSE06 gives these bands a gap of 0.25 eV.", "The bands have an overlap of 0.22 eV, against an overlap of 0.14 eV without spin–orbit coupling. A narrow gap or an overlap can change much with the method, and these results with it.", "Within 0.3 eV of their bottom, the conduction bands have minima at the zone-boundary point k = (1, 0, −0.5) (one valley) and at Γ (one valley, 0.24 eV higher). Here k is in the reciprocal axes of the conventional cell. Valleys with a barrier of under 15 meV between them count as one.", "If the real crystal has a gap, even HSE06 may leave it too narrow or closed, since the structure was relaxed without one, which can move the bonds that set it.", "The undoped values hang on the overlap, and the coefficient above all on the assumption that electrons and holes have the same relaxation time. At 300 K the two sets disagree even in its sign, so the bands alone don't settle it.", "A null Seebeck coefficient at one doping is where the Fermi level would lie over 0.5 eV beyond the overlap, which wasn't calculated.", "The highest power factor is sought among the dopings of 10¹⁷ to 10²¹ per cm³ that give the coefficient the carriers' own sign, and leave the Fermi level within 0.5 eV of the overlap. At 300, 600 and 900 K its coefficient is under 100 μV/K in size, so the carriers' own conduction of heat would leave a poor thermoelectric."]}, "run_times": {"this_property": ["r²SCAN single point (8 atoms, 45 k-points): 17 s on 4 vCPUs (Intel Xeon Platinum 8488C).", "r²SCAN single point (8 atoms, 448 k-points): 16 s on 16 vCPUs (AMD EPYC).", "r²SCAN single point with band energies (8 atoms, 200 k-points, bands at 305 k-points): 33 s on 16 vCPUs (AMD EPYC).", "r²SCAN single point with band energies, 2 runs (8 atoms, 200 k-points): 30 s (bands at 15 k-points) and 31 s (bands at 14 k-points) on 4 vCPUs (AMD EPYC).", "r²SCAN+SOC single point with band energies, 4 runs (8 atoms, 245 k-points): from 61 s (bands at 55 k-points) to 2.1 min (bands at 259 k-points) on 16 vCPUs (AMD EPYC), summing to 6.2 min.", "BoltzTraP2, band interpolation and Boltzmann transport (8 atoms, 12 bands, 581 irreducible k-points): 31 s on 4 vCPUs (AMD EPYC).", "BoltzTraP2, band interpolation and search for valleys (8 atoms, 12 bands, 581 irreducible k-points): 23 s on 4 vCPUs (AMD EPYC).", "Together these used 2.0 vCPU-hours."]}}